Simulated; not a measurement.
{"formula": "NaVS2", "space_group": "R3m", "property": "orbital make-up of the electronic states", "method": {"name": "r²SCAN, with Löwdin's projections of the states", "program": "our DFT code", "known_error": "In our tests on 61 crystals, our DFT code and VASP agreed within 0.05 eV on a centre and 1 point on a share nine times in ten, but another choice of orbitals often changes a share by 10 to 60% of itself, and typically moves a centre by 0.1 eV, or by 0.3 for an early metal's d and 0.7 for a metal's p."}, "notes": ["Our DFT code projects the states on free atoms' orbitals, made orthogonal by Löwdin's method, and our own script averages over energy, so counts and shares are approximate.", "A shell's centre is the mean energy of the middle 80% of its filled states, over all its element's atoms, and its marks are the means around their 10% and 90% points. Its count includes its share of the bonds, so a formally empty shell has one too.", "Energies are from the valence-band top, and states are counted down to −17 eV. A shell may have gaps between its marks, so its centre is a mean and needn't be a level. Weight in a distant band can pull a mark far out, and the centre too.", "The shares of the highest filled and the lowest empty state are means over any states that are degenerate with them. Those within 0.3 eV can differ, since a flatter band nearby can outweigh that state.", "The rest of the states lies in shells that aren't named, such as most elements' outer s, or in no orbital, as between the atoms. Most metals' empty p shells aren't projected on, so their neighbours' counts and shares take in part of that weight.", "The remaining notes are on the crystal's structure and ground state.", "A real form can lie above another if it is made at high pressure or temperature. DFT can also misrank two forms, as r²SCAN puts rutile above anatase, and hcp Co above bcc.", "r²SCAN can choose the wrong magnetic order, or give one to a crystal that really has none."], "caution": "The crystal's structure or ground state is in some doubt; see the notes after the results.", "values": {"filled_shells": {"V 3d": {"electrons_per_atom": 3.6, "centre_eV": -2.0, "lower_mark_eV": -5.4, "upper_mark_eV": -0.3}, "S 3p": {"electrons_per_atom": 4.9, "centre_eV": -3.24, "lower_mark_eV": -4.8, "upper_mark_eV": -1.5}}, "shares_within_0.3_eV_of_the_valence_band_top_percent": {"V 3d": 74, "S 3p": 24, "the rest": 2}, "shares_within_0.3_eV_of_the_conduction_band_bottom_percent": {"V 3d": 79, "S 3p": 17, "the rest": 4}, "shares_of_the_highest_filled_state_percent": {"V 3d": 71, "S 3p": 27, "the rest": 2}, "shares_of_the_lowest_empty_state_percent": {"V 3d": 88, "S 3p": 7, "the rest": 5}}, "structure": {"cell": {"a": 3.543, "c": 20.115}, "sites": [["Na", "3a", 0, 0, 0], ["V", "3a", 0, 0, 0.1681], ["S", "3a", 0, 0, 0.5693], ["S", "3a", 0, 0, 0.7665]], "relaxed_in": "r²SCAN", "starting_structure": "a calculated one from the Materials Project"}, "ground_state": {"method": "r²SCAN", "program": "our DFT code", "energy_above_hull_meV_per_atom": 20, "magnetic_order": "antiferromagnetic", "kind_of_order_is_decided_in_this_method": false}, "notes_on_the_results": {"notes": ["The remaining notes are on the crystal's structure and ground state.", "The crystal lies 20 meV per atom above another structure of this formula, one from the Materials Project in space group R-3m.", "The magnetic order is undecided, since the lowest states are too close to rank with confidence.", "In its magnetic order, a distortion strains the crystal by up to 1.0% and shifts atoms by up to 0.03 Å, which is averaged out in the structure that is given.", "Calculated moments can open a gap as narrow as this crystal's in one that is really a metal, as r²SCAN's do in TaSe₂, though a real gap may also be wider."]}, "run_times": {"this_property": ["Our DFT code, r²SCAN single point with density of states (16 atoms, 363 k-points, 1,280-point k-mesh for the density of states, spin-polarised): 2.6 min on 16 vCPUs (AMD EPYC)."]}}